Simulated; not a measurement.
{"formula": "Hf2ZrPt4Sb4", "space_group": "I-42m", "property": "spin–orbit splittings at the band edges", "method": {"name": "r²SCAN with spin–orbit coupling", "program": "dft", "known_error": "In our tests on 11 semiconductors with no atom heavier than tellurium, r²SCAN's split-off energies were typically 5% under the measured ones (in Carrier and Wei, arXiv:cond-mat/0403409), while its gaps are usually too narrow, and its spin splittings have had only one test against measurement (Sakano et al., arXiv:1205.3005)."}, "notes": ["The bands, and so the gap, were made self-consistent with spin–orbit coupling, with no atom moved.", "Coordinates of k are in the reciprocal axes of the conventional cell.", "The remaining notes are on the crystal's structure and ground state.", "The gap in r²SCAN is typically 20 to 30% too narrow, by our tests.", "With spin–orbit coupling a gap in r²SCAN is usually too narrow, so it needn't be nearer the real one than the gap without."], "structure": {"cell": {"a": 6.371, "c": 12.482}, "sites": [["Hf", "4d", 0, 0.5, 0.25], ["Zr", "2a", 0, 0, 0], ["Pt", "8i", 0.2358, 0.2358, 0.1321], ["Sb", "4c", 0, 0.5, 0], ["Sb", "4e", 0, 0, 0.2662]], "relaxed_in": "r²SCAN", "starting_structure": "a calculated one from the Open Quantum Materials Database"}, "values": {"r²SCAN_gap_without_the_coupling_eV": 1.27, "r²SCAN_gap_with_the_coupling_eV": 1.12, "valence_top_at": "near k = (0.01, 0, 0)", "conduction_bottom_at": "near k = (0.01, 0.01, 1)", "valence_split_off_energy_eV": 0.54, "valence_spin_splitting_meV": 7, "valence_spin_splitting_coefficient_α_eV_Å": 0.25, "conduction_spin_splitting_meV": 17, "conduction_spin_splitting_coefficient_α_eV_Å": 0.43}, "ground_state": {"method": "r²SCAN", "program": "dft", "energy_above_hull_meV_per_atom": 0, "magnetic_order": "none"}, "notes_on_the_results": {"notes": ["Without the coupling, the valence edge at Γ has three levels within 72 meV. With it, the second pair of levels there lies 55 meV lower than the first, and the third 573 meV lower. That fits one threefold level which the crystal field has split, with a split-off energy of 542 meV, though the levels' orbitals weren't examined.", "Without the coupling, the conduction edge isn't a threefold level that lies clear of the other bands, so it gets no split-off energy.", "Spins at the valence edge: the band's two branches lie 6.8 meV apart. The edge lies 0.014 Å⁻¹ from Γ, where time reversal makes them meet, and 1.9 meV higher than the band there. Near Γ they part by 2αk, with a linear coefficient α of 0.25 eV Å across [0 0 1] and next to nothing along it. The spins turn the opposite way to k as k goes round the point, in Dresselhaus's pattern. Their component along any one axis makes up at most 50% of their squared length, with each direction of k weighted by its splitting squared. Rashba's pattern makes up 0% of the spins' squared length, with the same weights.", "Spins at the conduction edge: the band's two branches lie 17 meV apart. The edge lies 0.019 Å⁻¹ from the zone-boundary point k = (0, 0, 1), where time reversal makes them meet, and 4.5 meV lower than the band there. Near that point they part by 2αk, with a linear coefficient α of 0.43 eV Å across [0 0 1] and next to nothing along it. The spins turn the opposite way to k as k goes round the point, in Dresselhaus's pattern. Their component along any one axis makes up at most 50% of their squared length, with each direction of k weighted by its splitting squared. Rashba's pattern makes up 0% of the spins' squared length, with the same weights."]}, "run_times": {"this_property": ["r²SCAN+SOC single point with band energies (11 atoms, 36 k-points, with a search for the band edges over many further k-points): 45 s on 16 vCPUs (AMD EPYC)."]}}